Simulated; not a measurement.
{"formula": "Hf7ZrO16", "space_group": "P-1", "property": "Seebeck coefficient against doping and temperature", "of": {"carriers": "electrons"}, "method": {"name": "Boltzmann equation at a constant relaxation time, on r²SCAN's bands with spin–orbit coupling", "program": "The DFT code and BoltzTraP2 26.3.1"}, "notes": ["BoltzTraP2 interpolated the bands from 318 k-points that symmetry leaves distinct, and misses further points near the edges by about 4 meV.", "Each mass is that of one parabolic band with as many electrons and the same conductivity or Seebeck coefficient.", "The values without an axis are for grains of all orientations side by side. In so low a symmetry the axes are the conductivity's principal ones, which are found anew at each doping and temperature.", "While one sign of carrier conducts, the coefficient depends on how the relaxation time changes with energy, and not on its length. The second set of values has scattering in proportion to the density of states, which in doped crystals missed measurements by more, nearly always falling short, and sometimes had the wrong sign.", "The highest power factor is sought among the dopings of 10¹⁷ to 10²¹ per cm³ that give the coefficient the carriers' own sign, and leave the Fermi level within 0.5 eV of the gap.", "Doping only moves the Fermi level in the static crystal's bands, which is crude at 10²¹ per cm³. Phonon drag and polarons are left out, and whether the crystal can be so doped or so heated isn't calculated.", "The remaining notes are on the crystal's structure and ground state.", "The gap in r²SCAN is typically 20 to 30% too narrow, by our tests."], "caution": "Some of these results are doubtful; see the notes after them.", "structure": {"cell": {"a": 8.501, "b": 8.502, "c": 9.49, "alpha": 110.88, "beta": 108.04, "gamma": 104.81}, "sites": [["Hf", "2i", 0.1248, 0.1172, 0.284], ["Hf", "2i", 0.1249, 0.6171, 0.784], ["Hf", "2i", 0.1667, 0.4087, 0.0337], ["Hf", "2i", 0.166, 0.9085, 0.5341], ["Hf", "2i", 0.3331, 0.091, 0.9659], ["Hf", "2i", 0.3327, 0.59, 0.4655], ["Hf", "2i", 0.375, 0.3833, 0.7161], ["Zr", "2i", 0.3758, 0.8832, 0.2169], ["O", "2i", 0.0886, 0.1317, 0.887], ["O", "2i", 0.0887, 0.6315, 0.387], ["O", "2i", 0.1094, 0.6458, 0.0139], ["O", "2i", 0.1103, 0.1475, 0.5154], ["O", "2i", 0.1317, 0.345, 0.2349], ["O", "2i", 0.1318, 0.8452, 0.7348], ["O", "2i", 0.2442, 0.9525, 0.3635], ["O", "2i", 0.2447, 0.4518, 0.8629], ["O", "2i", 0.2551, 0.0494, 0.1371], ["O", "2i", 0.2552, 0.5479, 0.637], ["O", "2i", 0.3667, 0.1546, 0.7648], ["O", "2i", 0.3678, 0.6529, 0.2649], ["O", "2i", 0.3896, 0.3528, 0.4847], ["O", "2i", 0.3895, 0.8528, 0.9837], ["O", "2i", 0.4098, 0.8668, 0.612], ["O", "2i", 0.4113, 0.368, 0.1122]], "relaxed_in": "r²SCAN", "starting_structure": "an ordered model of a disordered alloy, made by putting other elements into a structure from the Materials Project or the Crystallography Open Database and relaxing it with the learned potential PET-OMat"}, "values": {"net_doping_per_cm3": [1e+18, 1e+19, 1e+20, 1e+21], "seebeck_coefficient_microvolt_per_K": {"300 K": [-590, -393, -205, -55], "600 K": [-675, -477, -281, -99], "900 K": [-717, -519, -321, -130]}, "seebeck_coefficient_with_scattering_by_density_of_states_microvolt_per_K": {"300 K": [-529, -332, -149, -20], "600 K": [-618, -421, -226, -54], "900 K": [-667, -469, -272, -85]}, "seebeck_coefficient_by_axis_microvolt_per_K": {"best conducting": {"300 K": [-595, -398, -209, -56], "600 K": [-678, -480, -284, -100], "900 K": [-718, -519, -322, -128]}, "second": {"300 K": [-579, -381, -192, -38], "600 K": [-657, -459, -262, -79], "900 K": [-701, -502, -305, -116]}, "third": {"300 K": [-617, -419, -232, -87], "600 K": [-713, -515, -318, -131], "900 K": [-751, -553, -355, -158]}}, "conductivity_over_relaxation_time_1e18_per_ohm_m_s": {"300 K": [0.016, 0.16, 1.5, 12], "600 K": [0.013, 0.13, 1.2, 9.5], "900 K": [0.0098, 0.097, 0.95, 7.7]}, "conductivity_over_relaxation_time_by_axis_1e18_per_ohm_m_s": {"best conducting": {"300 K": [0.024, 0.24, 2.4, 19], "600 K": [0.02, 0.2, 2.0, 16], "900 K": [0.016, 0.16, 1.5, 12]}, "second": {"300 K": [0.019, 0.19, 1.7, 11], "600 K": [0.013, 0.13, 1.3, 8.5], "900 K": [0.0094, 0.094, 0.91, 6.7]}, "third": {"300 K": [0.0044, 0.044, 0.45, 5.1], "600 K": [0.0046, 0.046, 0.47, 4.6], "900 K": [0.0043, 0.043, 0.42, 3.9]}}, "fermi_level_above_the_conduction_band_bottom_eV": {"300 K": [-0.11, -0.05, 0.02, 0.14], "600 K": [-0.29, -0.17, -0.04, 0.12], "900 K": [-0.49, -0.31, -0.13, 0.09]}, "conductivity_mass_in_electron_masses": {"300 K": [1.8, 1.8, 1.9, 2.4], "600 K": [2.2, 2.2, 2.3, 3.0], "900 K": [2.9, 2.9, 3.0, 3.7]}, "seebeck_mass_in_electron_masses": {"300 K": [2.1, 2.1, 2.2, 1.8], "600 K": [2.0, 2.0, 2.0, 1.8], "900 K": [1.9, 1.9, 1.9, 1.7]}, "highest_power_factor_over_relaxation_time_1e10_W_per_m_K2_s": {"300 K": 7.1, "600 K": 13, "900 K": 15}, "doping_at_that_power_factor_per_cm3": {"300 K": 2e+20, "600 K": 4e+20, "900 K": 5e+20}, "seebeck_coefficient_at_that_power_factor_microvolt_per_K": {"300 K": -144, "600 K": -174, "900 K": -186}, "gap_of_these_bands_eV": 4.49}, "ground_state": {"method": "r²SCAN", "program": "dft", "energy_above_hull_meV_per_atom": 0, "magnetic_order": "none"}, "notes_on_the_results": {"notes": ["The bands have a gap of 4.49 eV, against a gap of 4.50 eV without spin–orbit coupling.", "Within 0.3 eV of their bottom, the conduction bands have minima at the zone-boundary point k = (0.5, −0.5, 0.5) (one valley), at the zone-boundary point k = (0, 0.5, −0.5) (one valley, 0.26 eV higher), at Γ (one valley, 0.27 eV higher) and at the zone-boundary point k = (0.5, 0, 0) (one valley, 0.28 eV higher). Here k is in the reciprocal axes of the conventional cell. Valleys with a barrier of under 15 meV between them count as one."], "on_the_method": {"known_error": "In our only tests with gaps over 1 eV in r²SCAN, on three oxides and TiCoSb, whose gaps reach 2.2 eV, it fell short of all 14 measured coefficients, typically by a third."}}, "run_times": {"this_property": ["r²SCAN+SOC single point with band energies, 7 runs (48 atoms, 3×3×3 k-mesh): from 2.5 min (bands at 14 k-points) to 4.4 min (bands at 60 k-points) on 16 vCPUs (AMD EPYC), summing to 27 min.", "BoltzTraP2, band interpolation and Boltzmann transport (48 atoms, 35 bands, 318 irreducible k-points): 8 s on 4 vCPUs (AMD EPYC).", "BoltzTraP2, band interpolation and search for valleys (48 atoms, 35 bands, 318 irreducible k-points): 3 s on 4 vCPUs (AMD EPYC).", "Together these used 7.3 vCPU-hours."]}}